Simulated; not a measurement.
{"formula": "ZnVO3", "space_group": "Pnma", "property": "relaxed structure and formation energy", "method": {"name": "r²SCAN+U (U = 1 eV on V)", "program": "dft", "known_error": "On oxides and halides with a U in our tests, it missed measured formation enthalpies by 0.03 eV per atom and volumes by 1% on average. Its competing phases and elements may have used any of our builds. Put on one zero, their energies agreed within 0.13 meV per atom in nine of ten, but about one magnetic run in fifty ended in another state."}, "notes": ["A learned potential took the relaxation's first steps, and DFT finished it. No distortion of lower symmetry was looked for, except any that an order of spins or orbitals brings, so the crystal may be unstable against one.", "The hull is built from a list of measured and predicted phases of these elements, in the same method. Most of those were relaxed by a learned potential and then loosely by DFT, which in a few left the potential's cell as it was.", "The energies of the metals with a U, and of O₂, F₂ and Cl₂, each have a shift that is fitted to measured formation enthalpies.", "A label such as O1 counts that element's sites, in the structure's order.", "The formation energy is relative to hcp Zn, V's fitted energy and O₂'s fitted energy.", "The relaxed crystal is itself among the listed phases, one from the Materials Project.", "In our tests on six oxides and oxyhalides of Ti or V with one d electron, the gap in r²SCAN with a U was 0.1 to 0.7 eV too narrow in three, but about 0.8 too wide in the three whose measured gaps are only 0.1 to 0.2 eV.", "r²SCAN+U can choose the wrong magnetic order, or give one to a crystal that really has none.", "A U can give moments to a compound with one d electron that really has none, as it does the metal SrVO₃, and VO₂, whose ions really pair."], "caution": "Some of these results are doubtful; see the notes after them.", "structure": {"cell": {"a": 5.065, "b": 7.505, "c": 5.073}, "sites": [["Zn", "4c", 0.0327, 0.25, 0.4917], ["V", "4a", 0, 0, 0], ["O", "4c", 0.4281, 0.25, 0.3886], ["O", "8d", 0.1912, 0.5612, 0.3317]], "relaxed_in": "r²SCAN+U (U = 1 eV on V)", "before_relaxation": {"source": "a calculated one from the Alexandria database", "space_group": "Pnma", "cell": {"a": 5.141, "b": 7.633, "c": 5.168}, "sites": [["Zn", "4c", 0.0299, 0.25, 0.4906], ["V", "4a", 0, 0, 0], ["O", "4c", 0.4259, 0.25, 0.389], ["O", "8d", 0.1894, 0.561, 0.3309]]}}, "values": {"formation_energy_eV_per_atom": -2.101, "energy_above_hull_meV_per_atom": 73, "band_gap_eV": 0.64, "gap_is_direct": false, "least_direct_gap_eV": 0.69, "density_g_per_cm3": 5.66, "volume_Å3_per_atom": 9.64, "magnetic_order": "antiferromagnetic", "kind_of_order_is_decided_in_this_method": true, "net_moment_μB_per_formula_unit": 0.0, "dimensions_of_bonding": 3, "is_polar": false, "nearest_neighbours_Å": {"V–O": 1.84, "Zn–O": 2.0}, "neighbours": {"Zn": "8 O (4 at 2.00 to 2.07 and 4 at 2.60 to 2.63 Å) [2 more O at 3.11 to 3.19 Å]", "V": "6 O (2 at 1.84, 2 at 1.99 and 2 at 2.00 Å) [VO₆ octahedron, angles 86 to 94°]", "O1": "2 V at 1.99 Å and 2 Zn at 2.00 and 2.07 Å", "O2": "2 V at 1.84 and 2.00 Å and 3 Zn (1 at 2.02, 1 at 2.60 and 1 at 2.63 Å)"}, "shortest_distances_of_other_pairs_Å": {"Zn–V": 3.02, "Zn–Zn": 3.53, "V–V": 3.58}, "lowest_mixture_of_other_formulas": [{"formula": "Zn3V2O8", "space_group": "Cmce", "share_of_atoms": 0.65, "formation_energy_eV_per_atom": -2.085, "structure_is_from": "the Materials Project"}, {"formula": "ZnV2O4", "space_group": "I4_1/a", "share_of_atoms": 0.35, "formation_energy_eV_per_atom": -2.34, "structure_is_from": "the Materials Project"}], "energy_above_that_mixture_meV_per_atom": 73}, "notes_on_the_results": {"notes": ["Through its 8 O, Zn shares faces with 2 V, edges with 4 Zn and 4 V, and corners with 6 Zn and 2 V. Through its 6 O, V shares faces with 2 Zn, edges with 4 Zn, and corners with 2 Zn and 6 V (V–O–V 138 to 141°).", "Another structure of this formula, one built by analogy with a form of MgVO₃, in space group Cmcm, lies 68 meV per atom below the crystal. That structure has a formation energy of −2.169 eV per atom and 13.9 Å³ per atom, and is listed with 10 atoms in its primitive cell. On its own mesh of k-points, that structure's gap is 2.3 eV in r²SCAN+U (a full calculation may find another magnetic order, and a gap that differs by about 1 eV).", "Occupations of the d shells' natural orbitals, out of 1 for each spin, with U = 1 eV on V: V, majority 0.97, 0.36, 0.28 × 2, 0.21 and minority 0.32, 0.27, 0.19, 0.17, 0.11.", "The electrons with a U may settle in several states, and this is the lowest that a search found in this cell.", "The band gap is indirect, from a point near k = (0.47, 0.15, 0) to Γ. The least direct gap lies at the zone-boundary point k = (0, 0.5, 0). Here k is in the reciprocal axes of the conventional cell."]}, "run_times": {"relaxation_and_ground_state": ["The learned potential PET-OMat, first guess at the structure, which DFT may not use (20 atoms): 8 s on 4 vCPUs (AMD EPYC).", "r²SCAN+U single point, 9 runs (20 atoms): from 9 s (24 k-points, spin-polarised, light settings) to 25 s (96 k-points, spin-polarised, light settings) on 4 vCPUs (AMD EPYC), summing to 2.7 min.", "r²SCAN+U single point, 19 runs (spin-polarised): from 7 s (20 atoms, 128 k-points, light settings) to 27 s (40 atoms, 4×4×4 k-mesh, light settings) on 16 vCPUs (AMD EPYC), summing to 5.2 min.", "r²SCAN+U search for the lowest filling of the orbitals, 2 runs (20 atoms, 18 k-points, spin-polarised, light settings): 16 s to 1.9 min each on 4 vCPUs (AMD EPYC).", "r²SCAN+U relaxation, 2 runs (20 atoms, 96 k-points, spin-polarised): 14 s (8 steps) and 22 s (4 steps) on 16 vCPUs (AMD EPYC).", "r²SCAN+U single point with band energies, 3 runs (20 atoms, 192 k-points, spin-polarised): from 13 s (bands at 20 k-points) to 23 s (bands at 176 k-points) on 16 vCPUs (AMD EPYC), summing to 56 s.", "Together these used 2.1 vCPU-hours."]}}